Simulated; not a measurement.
{"formula": "BaTiTeO6", "space_group": "P-31c", "property": "electronic permittivity and Born charges", "method": {"name": "HSE06 perturbation theory, with the ions held, on the structure from r²SCAN", "program": "dft", "known_error": "In our tests of HSE06 on 19 crystals without moments, the electronic permittivity was typically 2% from the measured one, and at worst 35% too low."}, "notes": ["The indices and the reflectance, at normal incidence, hold well below the gap and above the vibrations, and the polarisability is by Clausius and Mossotti's relation. A single permittivity is a mean over directions, and the single index and the reflectance follow from the mean electronic permittivity. The principal indices are listed lowest first, and the birefringence is their spread.", "Tensors have x along a and y in the plane of a and b, and a Born tensor is that of the atom at its site's listed position, with a row for each direction of the field.", "The structure's stability wasn't tested in HSE06.", "The values leave out spin–orbit coupling.", "The remaining notes are on the crystal's structure and ground state.", "In a wide-gap oxide of Ti, V, Nb, Ta, Mo or W, the gap in r²SCAN is typically 0 to 15% below the measured edge of absorption, by our tests."], "values": {"electronic_permittivity": 3.5, "refractive_index": 1.87, "principal_refractive_indices": [1.719, 1.942, 1.942], "birefringence": 0.222, "reflectance_below_the_gap": 0.092, "electronic_polarisability_Å3_per_formula_unit": 14.8, "electronic_permittivity_tensor": [[3.77, 0, 0], [0, 3.77, 0], [0, 0, 2.96]], "born_charges_e": [{"site": "Ba", "mean": 2.87, "tensor": [[2.53, 0.03, 0], [-0.03, 2.53, 0], [0, 0, 3.56]]}, {"site": "Ti", "mean": 4.68, "tensor": [[5.58, 0, 0], [0, 5.58, 0], [0, 0, 2.88]]}, {"site": "Te", "mean": 4.9, "tensor": [[5.89, 0, 0], [0, 5.89, 0], [0, 0, 2.92]]}, {"site": "O", "mean": -2.07, "tensor": [[-2.89, -0.56, 0.49], [-0.48, -1.77, -0.27], [0.39, -0.36, -1.56]]}]}, "structure": {"cell": {"a": 5.233, "c": 11.494}, "sites": [["Ba", "2b", 0, 0, 0], ["Ti", "2c", "1/3", "2/3", 0.25], ["Te", "2d", "2/3", "1/3", 0.25], ["O", "12i", 0.0058, 0.3938, 0.6548]], "relaxed_in": "r²SCAN", "starting_structure": "a calculated one from the Alexandria database"}, "ground_state": {"method": "r²SCAN", "program": "dft", "energy_above_hull_meV_per_atom": 0, "magnetic_order": "none"}, "run_times": {"this_property": ["HSE06 single point (18 atoms, 12 k-points): 8 s on 16 vCPUs (AMD EPYC).", "HSE06 DFPT permittivity and Born charges with their ground state (18 atoms, 12 k-points, further k-points of its own for the field's response): 48 s on 16 vCPUs (Intel Xeon).", "Together these used 15 vCPU-minutes."]}}